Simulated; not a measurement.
{"formula": "Ca3Au4", "space_group": "R-3", "property": "surface energy and work function", "of": {"face": "(1 4 -5 0)", "termination": "Au, with Ca at 0.11 Å beneath it as cut"}, "method": {"name": "r²SCAN on a slab", "program": "dft", "known_error": "In our r²SCAN tests, work functions were 0.2 eV too low on average and up to 0.7 (37 faces of 16 crystals), and five elements' mean surface energies within 21% of measurement; compounds' are untested."}, "notes": ["The surface stress is rough: in our test on one face of a metal, it went from 0.8 to 1.9 N/m with the mesh and the thickness.", "The cut breaks 22.4 Ca–Au (2.94 to 3.38 Å), 4.8 Au–Au (2.94 to 3.02 Å) and 1.6 Ca–Ca (3.57 Å) bonds per nm², for the two new faces together.", "The slab is bare and stoichiometric. A learned potential (PET-OMat) chose its cut and starting positions, from which r²SCAN relaxed it. A reconstruction may have been missed, and no other thickness was tried.", "The values leave out spin–orbit coupling."], "values": {"surface_energy_J_per_m2": 0.72, "work_function_eV": 3.15, "tensile_surface_stress_averaged_over_directions_N_per_m": 0.7, "outer_atoms_move_out_from_slab_middle_A": {"Au": -0.22}}, "structure": {"cell": {"a": 13.765, "c": 5.932}, "sites": [["Ca", "18f", 0.0456, 0.2089, 0.2373], ["Au", "3a", 0, 0, 0], ["Au", "3b", 0, 0, 0.5], ["Au", "18f", 0.0544, 0.444, 0.39]], "relaxed_in": "r²SCAN", "starting_structure": "a calculated one from the Materials Project", "slab": {"atoms": 70, "thickness_A": 13.0, "surface_cell": {"a": 5.93, "b": 21.12, "gamma": 84.6}}}, "ground_state": {"method": "r²SCAN", "program": "dft", "energy_above_hull_meV_per_atom": 2, "magnetic_order": "none"}, "run_times": {"this_property": ["The learned potential PET-OMat, first guess at the structure, which DFT may not use (14 atoms): 10 s on 4 vCPUs (Intel Xeon).", "The learned potential PET-OMat, screening and relaxations of candidate slabs, 3 runs (at most 112 atoms): from 97 s (1 face) to 6.8 min (13 faces) on 16 vCPUs, summing to 10 min.", "r²SCAN relaxation in a fixed cell, 5 runs (cell with vacuum): from 64 s (28 atoms, 35 k-points, 5 steps) to 2.4 min (56 atoms, 15 k-points, 5 steps) on 16 vCPUs (AMD EPYC), summing to 8.4 min.", "r²SCAN single point, 9 runs: from 48 s (14 atoms, 637 k-points) to 2.6 min (28 atoms, 364 k-points) on 16 vCPUs (AMD EPYC), summing to 15 min.", "Together these used 9.1 vCPU-hours.", "These runs were for 5 cuts of its faces together."]}}